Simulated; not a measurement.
{"material": "Nb in Ti", "family": "solutes and basal stacking faults in ruthenium and titanium", "design": {"metal": "Ti", "solute": "Nb"}, "subject": "A solute's effect on the basal stacking fault I₂ of an hcp metal", "method": "The DFT code: r²SCAN with PAW at 420 eV and Gaussian smearing of 0.2 eV, extrapolated to none. Periodic stacks of six basal layers of four atoms, with and without the intrinsic fault I₂, have their atoms relaxed in a fixed cell, on a mesh of 17×17×6 k-points in Ru and 15×15×6 in Ti. A solute's volume comes from the stress in a crystal of 96 atoms, which the learned potential PET-OMat (for Ru) or PET-MAD (for Ti) relaxes first. V, Cr, Mn, Fe and Co are given a starting spin. If that potential finds that a rattle lowers any stack with the solute, all four start from its rattled minima, on a coarser mesh.", "check_against_measurements": {"summary": "No measured slope was found for any hcp metal, so the checks are on others. Five solutes' slopes in Cu and Ag were off by 60% of their size, and the ratio between two pure fcc metals' faults by about 30%. A sixth slope, of Mg in Al (Kritzinger 1967), whose measured change is within its own error, was missed by 36 mJ/m² for each at.%. The one hcp metal with a measured fault, Co, came out with the wrong sign (−75 mJ/m², against 27, Korner 1983), and so isn't offered.", "properties": {"slope of the stacking-fault energy": {"bar": "unchecked", "least_change_taken_as_resolved": "20 mJ/m² per at.%"}}}, "limits": "All is at 0 K. The solute takes the place of a metal atom and lies at random, so it doesn't gather at the fault, and whether it would dissolve or precipitate isn't tested. Each solute has six images of itself two bond lengths away in its layer, with their spins parallel, and the slope is that between 0 and 4.2 at.%. A solute with spin starts from one state in each cell, and no lower one is sought.", "values": [{"property": "volume that one dissolved atom adds", "value": 1.229, "unit": "Å³"}, {"property": "stacking-fault energy of the pure metal", "value": 349.498, "unit": "mJ/m²"}, {"property": "slope of the stacking-fault energy", "value": -14.204, "unit": "mJ/m² per at.%"}], "report": "Ti is hcp here, with a = 2.935 Å, c = 4.637 Å and a bulk modulus of 118 GPa.\nIn the grain, Nb (in place of one Ti, 12 neighbours at 2.89–2.94 Å and the next at 4.10) changes the volume by +1.23 Å³, or +7% of one Ti atom's. The learned potential PET-MAD relaxed that cell, and r²SCAN relaxed it further.\nAt 0 K, the intrinsic stacking fault of pure Ti costs 349.5 mJ/m². With Nb as a quarter of the first, second or third layer from the fault, it costs 230.2, 308.6 or 332.2. Their mean, 290.3, stands for a random solution of 4.2 at.%, at that solution's own volume, so each at.% changes the fault's energy by -14.20 mJ/m².", "cells": [{"cell": "clean grain", "k_mesh": [5, 5, 4], "energy_eV": -240419.26746947475, "stress_GPa": [[-0.0823, -0.0, 0.0], [-0.0, -0.0823, 0.0], [0.0, 0.0, -0.0944]], "total_site_moment_bohr_magnetons": 0.0, "start_made_by": "the ideal lattice", "start_angstrom": {"symbols": ["Ti", "Ti", "Ti", "Ti", "Ti", "Ti", "Ti", "Ti", "Ti", "Ti", "Ti", "Ti", "Ti", "Ti", "Ti", "Ti", "Ti", "Ti", "Ti", "Ti", "Ti", "Ti", "Ti", "Ti", "Ti", "Ti", "Ti", "Ti", "Ti", "Ti", "Ti", "Ti", "Ti", "Ti", "Ti", "Ti", "Ti", "Ti", "Ti", "Ti", "Ti", "Ti", "Ti", "Ti", "Ti", "Ti", "Ti", "Ti", "Ti", "Ti", "Ti", "Ti", "Ti", "Ti", "Ti", "Ti", "Ti", "Ti", "Ti", "Ti", "Ti", "Ti", "Ti", "Ti", "Ti", "Ti", "Ti", "Ti", "Ti", "Ti", "Ti", "Ti", "Ti", "Ti", "Ti", "Ti", "Ti", "Ti", "Ti", "Ti", "Ti", "Ti", "Ti", "Ti", "Ti", "Ti", "Ti", "Ti", "Ti", "Ti", "Ti", "Ti", "Ti", "Ti", "Ti", "Ti"], "cell": [[11.7404, 0.0, 0.0], [-5.8702, 10.167485, 0.0], [0.0, 0.0, 13.9107]], "positions": [[0.0, 0.0, 0.0], [0.0, 1.694581, 2.31845], [0.0, 0.0, 4.6369], [0.0, 1.694581, 6.95535], [0.0, 0.0, 9.2738], [0.0, 1.694581, 11.59225], [-1.46755, 2.541871, 0.0], [-1.46755, 4.236452, 2.31845], [-1.46755, 2.541871, 4.6369], [-1.46755, 4.236452, 6.95535], [-1.46755, 2.541871, 9.2738], [-1.46755, 4.236452, 11.59225], [-2.9351, 5.083742, 0.0], [-2.9351, 6.778323, 2.31845], [-2.9351, 5.083742, 4.6369], [-2.9351, 6.778323, 6.95535], [-2.9351, 5.083742, 9.2738], [-2.9351, 6.778323, 11.59225], [-4.40265, 7.625613, 0.0], [-4.40265, 9.320194, 2.31845], [-4.40265, 7.625613, 4.6369], [-4.40265, 9.320194, 6.95535], [-4.40265, 7.625613, 9.2738], [-4.40265, 9.320194, 11.59225], [2.9351, 0.0, 0.0], [2.9351, 1.694581, 2.31845], [2.9351, 0.0, 4.6369], [2.9351, 1.694581, 6.95535], [2.9351, 0.0, 9.2738], [2.9351, 1.694581, 11.59225], [1.46755, 2.541871, 0.0], [1.46755, 4.236452, 2.31845], [1.46755, 2.541871, 4.6369], [1.46755, 4.236452, 6.95535], [1.46755, 2.541871, 9.2738], [1.46755, 4.236452, 11.59225], [0.0, 5.083742, 0.0], [0.0, 6.778323, 2.31845], [0.0, 5.083742, 4.6369], [0.0, 6.778323, 6.95535], [0.0, 5.083742, 9.2738], [0.0, 6.778323, 11.59225], [-1.46755, 7.625613, 0.0], [-1.46755, 9.320194, 2.31845], [-1.46755, 7.625613, 4.6369], [-1.46755, 9.320194, 6.95535], [-1.46755, 7.625613, 9.2738], [-1.46755, 9.320194, 11.59225], [5.8702, 0.0, 0.0], [5.8702, 1.694581, 2.31845], [5.8702, 0.0, 4.6369], [5.8702, 1.694581, 6.95535], [5.8702, 0.0, 9.2738], [5.8702, 1.694581, 11.59225], [4.40265, 2.541871, 0.0], [4.40265, 4.236452, 2.31845], [4.40265, 2.541871, 4.6369], [4.40265, 4.236452, 6.95535], [4.40265, 2.541871, 9.2738], [4.40265, 4.236452, 11.59225], [2.9351, 5.083742, 0.0], [2.9351, 6.778323, 2.31845], [2.9351, 5.083742, 4.6369], [2.9351, 6.778323, 6.95535], [2.9351, 5.083742, 9.2738], [2.9351, 6.778323, 11.59225], [1.46755, 7.625613, 0.0], [1.46755, 9.320194, 2.31845], [1.46755, 7.625613, 4.6369], [1.46755, 9.320194, 6.95535], [1.46755, 7.625613, 9.2738], [1.46755, 9.320194, 11.59225], [8.8053, 0.0, 0.0], [8.8053, 1.694581, 2.31845], [8.8053, 0.0, 4.6369], [8.8053, 1.694581, 6.95535], [8.8053, 0.0, 9.2738], [8.8053, 1.694581, 11.59225], [7.33775, 2.541871, 0.0], [7.33775, 4.236452, 2.31845], [7.33775, 2.541871, 4.6369], [7.33775, 4.236452, 6.95535], [7.33775, 2.541871, 9.2738], [7.33775, 4.236452, 11.59225], [5.8702, 5.083742, 0.0], [5.8702, 6.778323, 2.31845], [5.8702, 5.083742, 4.6369], [5.8702, 6.778323, 6.95535], [5.8702, 5.083742, 9.2738], [5.8702, 6.778323, 11.59225], [4.40265, 7.625613, 0.0], [4.40265, 9.320194, 2.31845], [4.40265, 7.625613, 4.6369], [4.40265, 9.320194, 6.95535], [4.40265, 7.625613, 9.2738], [4.40265, 9.320194, 11.59225]]}, "relaxed_by_dft_angstrom": {"symbols": ["Ti", "Ti", "Ti", "Ti", "Ti", "Ti", "Ti", "Ti", "Ti", "Ti", "Ti", "Ti", "Ti", "Ti", "Ti", "Ti", "Ti", "Ti", "Ti", "Ti", "Ti", "Ti", "Ti", "Ti", "Ti", "Ti", "Ti", "Ti", "Ti", "Ti", "Ti", "Ti", "Ti", "Ti", "Ti", "Ti", "Ti", "Ti", "Ti", "Ti", "Ti", "Ti", "Ti", "Ti", "Ti", "Ti", "Ti", "Ti", "Ti", "Ti", "Ti", "Ti", "Ti", "Ti", "Ti", "Ti", "Ti", "Ti", "Ti", "Ti", "Ti", "Ti", "Ti", "Ti", "Ti", "Ti", "Ti", "Ti", "Ti", "Ti", "Ti", "Ti", "Ti", "Ti", "Ti", "Ti", "Ti", "Ti", "Ti", "Ti", "Ti", "Ti", "Ti", "Ti", "Ti", "Ti", "Ti", "Ti", "Ti", "Ti", "Ti", "Ti", "Ti", "Ti", "Ti", "Ti"], "cell": [[11.7404, 0.0, 0.0], [-5.8702, 10.167485, 0.0], [0.0, 0.0, 13.9107]], "positions": [[-0.0, -0.0, -0.0], [0.0, 1.694581, 2.31845], [-0.0, -0.0, 4.6369], [0.0, 1.694581, 6.95535], [-0.0, -0.0, 9.2738], [0.0, 1.694581, 11.59225], [-1.46755, 2.541871, -0.0], [-1.46755, 4.236452, 2.31845], [-1.46755, 2.541871, 4.6369], [-1.46755, 4.236452, 6.95535], [-1.46755, 2.541871, 9.2738], [-1.46755, 4.236452, 11.59225], [-2.9351, 5.083742, -0.0], [-2.9351, 6.778323, 2.31845], [-2.9351, 5.083742, 4.6369], [-2.9351, 6.778323, 6.95535], [-2.9351, 5.083742, 9.2738], [-2.9351, 6.778323, 11.59225], [-4.40265, 7.625613, -0.0], [-4.40265, 9.320194, 2.31845], [-4.40265, 7.625613, 4.6369], [-4.40265, 9.320194, 6.95535], [-4.40265, 7.625613, 9.2738], [-4.40265, 9.320194, 11.59225], [2.9351, -0.0, -0.0], [2.9351, 1.694581, 2.31845], [2.9351, -0.0, 4.6369], [2.9351, 1.694581, 6.95535], [2.9351, -0.0, 9.2738], [2.9351, 1.694581, 11.59225], [1.46755, 2.541871, -0.0], [1.46755, 4.236452, 2.31845], [1.46755, 2.541871, 4.6369], [1.46755, 4.236452, 6.95535], [1.46755, 2.541871, 9.2738], [1.46755, 4.236452, 11.59225], [-0.0, 5.083742, -0.0], [-0.0, 6.778323, 2.31845], [-0.0, 5.083742, 4.6369], [-0.0, 6.778323, 6.95535], [-0.0, 5.083742, 9.2738], [-0.0, 6.778323, 11.59225], [-1.46755, 7.625613, -0.0], [-1.46755, 9.320194, 2.31845], [-1.46755, 7.625613, 4.6369], [-1.46755, 9.320194, 6.95535], [-1.46755, 7.625613, 9.2738], [-1.46755, 9.320194, 11.59225], [5.8702, -0.0, -0.0], [5.8702, 1.694581, 2.31845], [5.8702, -0.0, 4.6369], [5.8702, 1.694581, 6.95535], [5.8702, -0.0, 9.2738], [5.8702, 1.694581, 11.59225], [4.40265, 2.541871, -0.0], [4.40265, 4.236452, 2.31845], [4.40265, 2.541871, 4.6369], [4.40265, 4.236452, 6.95535], [4.40265, 2.541871, 9.2738], [4.40265, 4.236452, 11.59225], [2.9351, 5.083742, -0.0], [2.9351, 6.778323, 2.31845], [2.9351, 5.083742, 4.6369], [2.9351, 6.778323, 6.95535], [2.9351, 5.083742, 9.2738], [2.9351, 6.778323, 11.59225], [1.46755, 7.625613, -0.0], [1.46755, 9.320194, 2.31845], [1.46755, 7.625613, 4.6369], [1.46755, 9.320194, 6.95535], [1.46755, 7.625613, 9.2738], [1.46755, 9.320194, 11.59225], [8.8053, -0.0, -0.0], [8.8053, 1.694581, 2.31845], [8.8053, -0.0, 4.6369], [8.8053, 1.694581, 6.95535], [8.8053, -0.0, 9.2738], [8.8053, 1.694581, 11.59225], [7.33775, 2.541871, -0.0], [7.33775, 4.236452, 2.31845], [7.33775, 2.541871, 4.6369], [7.33775, 4.236452, 6.95535], [7.33775, 2.541871, 9.2738], [7.33775, 4.236452, 11.59225], [5.8702, 5.083742, -0.0], [5.8702, 6.778323, 2.31845], [5.8702, 5.083742, 4.6369], [5.8702, 6.778323, 6.95535], [5.8702, 5.083742, 9.2738], [5.8702, 6.778323, 11.59225], [4.40265, 7.625613, -0.0], [4.40265, 9.320194, 2.31845], [4.40265, 7.625613, 4.6369], [4.40265, 9.320194, 6.95535], [4.40265, 7.625613, 9.2738], [4.40265, 9.320194, 11.59225]]}}, {"cell": "grain with one Nb", "site": "in place of one Ti, 12 neighbours at 2.89–2.94 Å and the next at 4.10", "energy_from_the_grain_eV": 0.0, "k_mesh": [5, 5, 4], "energy_eV": -242478.16323387276, "stress_GPa": [[-0.1219, -0.0, -0.0], [-0.0, -0.1219, -0.0], [-0.0, -0.0, -0.276]], "total_site_moment_bohr_magnetons": 0.0, "start_made_by": "relaxation in the learned potential PET-MAD", "start_angstrom": {"symbols": ["Nb", "Ti", "Ti", "Ti", "Ti", "Ti", "Ti", "Ti", "Ti", "Ti", "Ti", "Ti", "Ti", "Ti", "Ti", "Ti", "Ti", "Ti", "Ti", "Ti", "Ti", "Ti", "Ti", "Ti", "Ti", "Ti", "Ti", "Ti", "Ti", "Ti", "Ti", "Ti", "Ti", "Ti", "Ti", "Ti", "Ti", "Ti", "Ti", "Ti", "Ti", "Ti", "Ti", "Ti", "Ti", "Ti", "Ti", "Ti", "Ti", "Ti", "Ti", "Ti", "Ti", "Ti", "Ti", "Ti", "Ti", "Ti", "Ti", "Ti", "Ti", "Ti", "Ti", "Ti", "Ti", "Ti", "Ti", "Ti", "Ti", "Ti", "Ti", "Ti", "Ti", "Ti", "Ti", "Ti", "Ti", "Ti", "Ti", "Ti", "Ti", "Ti", "Ti", "Ti", "Ti", "Ti", "Ti", "Ti", "Ti", "Ti", "Ti", "Ti", "Ti", "Ti", "Ti", "Ti"], "cell": [[11.7404, 0.0, 0.0], [-5.8702, 10.167485, 0.0], [0.0, 0.0, 13.9107]], "positions": [[0.000944, 0.003896, 0.004883], [0.000944, 1.699309, 2.338447], [0.000944, 0.003896, 4.652213], [0.000944, 1.701969, 6.960233], [0.000944, 0.003896, 9.268253], [0.000944, 1.699309, 11.582019], [-1.463731, 2.549637, 0.004883], [-1.466322, 4.238889, 2.32335], [-1.467796, 2.54646, 4.643427], [-1.467025, 4.24122, 6.960233], [-1.467796, 2.54646, 9.277039], [-1.466322, 4.238889, 11.597116], [-2.933061, 5.088271, 0.004883], [-2.935278, 6.783195, 2.32335], [-2.933892, 5.087791, 4.64164], [-2.933611, 6.78142, 6.960233], [-2.933892, 5.087791, 9.278826], [-2.935278, 6.783195, 11.597116], [-4.396918, 7.630064, 0.004883], [-4.400985, 9.323674, 2.338447], [-4.4017, 7.628133, 4.643427], [-4.398682, 9.322345, 6.960233], [-4.4017, 7.628133, 9.277039], [-4.400985, 9.323674, 11.582019], [2.937958, -0.000528, 0.004883], [2.941969, 1.701897, 2.327327], [2.937239, 0.00458, 4.643427], [2.934678, 1.697688, 6.960233], [2.937239, 0.00458, 9.277039], [2.941969, 1.701897, 11.593139], [1.46562, 2.549637, 0.004883], [1.46821, 4.238889, 2.32335], [1.469684, 2.54646, 4.643427], [1.468913, 4.24122, 6.960233], [1.469684, 2.54646, 9.277039], [1.46821, 4.238889, 11.597116], [0.000944, 5.089258, 0.004883], [0.000944, 6.782219, 2.324984], [0.000944, 5.086161, 4.641709], [0.000944, 6.782219, 6.960233], [0.000944, 5.086161, 9.278757], [0.000944, 6.782219, 11.595482], [-1.465203, 7.6287, 0.004883], [-1.468012, 9.324574, 2.32335], [-1.467885, 7.630248, 4.641709], [-1.465641, 9.324018, 6.960233], [-1.467885, 7.630248, 9.278757], [-1.468012, 9.324574, 11.597116], [5.871144, 0.002631, 0.004883], [5.871144, 1.69992, 2.323828], [5.871144, 0.003591, 4.64164], [5.871144, 1.697286, 6.960233], [5.871144, 0.003591, 9.278826], [5.871144, 1.69992, 11.596638], [4.401069, 2.544309, 0.004883], [4.404844, 4.239626, 2.323828], [4.405033, 2.546598, 4.644236], [4.402563, 4.240944, 6.960233], [4.405033, 2.546598, 9.27623], [4.404844, 4.239626, 11.596638], [2.934949, 5.088271, 0.004883], [2.937166, 6.783195, 2.32335], [2.93578, 5.087791, 4.64164], [2.935499, 6.78142, 6.960233], [2.93578, 5.087791, 9.278826], [2.937166, 6.783195, 11.597116], [1.467091, 7.6287, 0.004883], [1.4699, 9.324574, 2.32335], [1.469773, 7.630248, 4.641709], [1.467529, 9.324018, 6.960233], [1.469773, 7.630248, 9.278757], [1.4699, 9.324574, 11.597116], [8.80433, -0.000528, 0.004883], [8.800319, 1.701897, 2.327327], [8.805049, 0.00458, 4.643427], [8.80761, 1.697688, 6.960233], [8.805049, 0.00458, 9.277039], [8.800319, 1.701897, 11.593139], [7.341219, 2.544309, 0.004883], [7.337444, 4.239626, 2.323828], [7.337255, 2.546598, 4.644236], [7.339726, 4.240944, 6.960233], [7.337255, 2.546598, 9.27623], [7.337444, 4.239626, 11.596638], [5.871144, 5.090554, 0.004883], [5.871144, 6.775378, 2.327327], [5.871144, 5.085977, 4.644236], [5.871144, 6.783796, 6.960233], [5.871144, 5.085977, 9.27623], [5.871144, 6.775378, 11.593139], [4.398806, 7.630064, 0.004883], [4.402873, 9.323674, 2.338447], [4.403589, 7.628133, 4.643427], [4.40057, 9.322345, 6.960233], [4.403589, 7.628133, 9.277039], [4.402873, 9.323674, 11.582019]]}, "relaxed_by_dft_angstrom": {"symbols": ["Nb", "Ti", "Ti", "Ti", "Ti", "Ti", "Ti", "Ti", "Ti", "Ti", "Ti", "Ti", "Ti", "Ti", "Ti", "Ti", "Ti", "Ti", "Ti", "Ti", "Ti", "Ti", "Ti", "Ti", "Ti", "Ti", "Ti", "Ti", "Ti", "Ti", "Ti", "Ti", "Ti", "Ti", "Ti", "Ti", "Ti", "Ti", "Ti", "Ti", "Ti", "Ti", "Ti", "Ti", "Ti", "Ti", "Ti", "Ti", "Ti", "Ti", "Ti", "Ti", "Ti", "Ti", "Ti", "Ti", "Ti", "Ti", "Ti", "Ti", "Ti", "Ti", "Ti", "Ti", "Ti", "Ti", "Ti", "Ti", "Ti", "Ti", "Ti", "Ti", "Ti", "Ti", "Ti", "Ti", "Ti", "Ti", "Ti", "Ti", "Ti", "Ti", "Ti", "Ti", "Ti", "Ti", "Ti", "Ti", "Ti", "Ti", "Ti", "Ti", "Ti", "Ti", "Ti", "Ti"], "cell": [[11.7404, 0.0, 0.0], [-5.8702, 10.167485, 0.0], [0.0, 0.0, 13.9107]], "positions": [[0.000944, 0.003896, 0.004883], [0.000944, 1.6998, 2.348433], [0.000944, 0.003896, 4.653363], [0.000944, 1.704431, 6.960233], [0.000944, 0.003896, 9.267103], [0.000944, 1.6998, 11.572033], [-1.464077, 2.553246, 0.004883], [-1.467576, 4.242011, 2.323245], [-1.472339, 2.548795, 4.645235], [-1.466997, 4.241165, 6.960233], [-1.472339, 2.548795, 9.275231], [-1.467576, 4.242011, 11.597221], [-2.933414, 5.088067, 0.004883], [-2.9332, 6.780548, 2.323245], [-2.933965, 5.087749, 4.640608], [-2.933644, 6.781472, 6.960233], [-2.933965, 5.087749, 9.279858], [-2.9332, 6.780548, 11.597221], [-4.393965, 7.62796, 0.004883], [-4.40056, 9.323429, 2.348433], [-4.40195, 7.623031, 4.645235], [-4.39655, 9.321114, 6.960233], [-4.40195, 7.623031, 9.275231], [-4.40056, 9.323429, 11.572033], [2.941257, -0.002033, 0.004883], [2.93373, 1.697141, 2.32185], [2.941533, 0.007347, 4.645235], [2.936016, 1.69846, 6.960233], [2.941533, 0.007347, 9.275231], [2.93373, 1.697141, 11.598616], [1.465966, 2.553246, 0.004883], [1.469464, 4.242011, 2.323245], [1.474227, 2.548795, 4.645235], [1.468885, 4.241165, 6.960233], [1.474227, 2.548795, 9.275231], [1.469464, 4.242011, 11.597221], [0.000944, 5.087907, 0.004883], [0.000944, 6.782219, 2.325086], [0.000944, 5.086952, 4.641722], [0.000944, 6.782219, 6.960233], [0.000944, 5.086952, 9.278744], [0.000944, 6.782219, 11.59538], [-1.466374, 7.629376, 0.004883], [-1.464681, 9.324099, 2.323245], [-1.4672, 7.629853, 4.641722], [-1.465703, 9.324021, 6.960233], [-1.4672, 7.629853, 9.278744], [-1.464681, 9.324099, 11.597221], [5.871144, 0.003039, 0.004883], [5.871144, 1.697668, 2.321437], [5.871144, 0.003675, 4.640608], [5.871144, 1.698013, 6.960233], [5.871144, 0.003675, 9.279858], [5.871144, 1.697668, 11.599029], [4.401009, 2.544275, 0.004883], [4.402894, 4.240752, 2.321437], [4.40428, 2.546163, 4.641199], [4.403192, 4.24058, 6.960233], [4.40428, 2.546163, 9.279267], [4.402894, 4.240752, 11.599029], [2.935302, 5.088067, 0.004883], [2.935088, 6.780548, 2.323245], [2.935853, 5.087749, 4.640608], [2.935532, 6.781472, 6.960233], [2.935853, 5.087749, 9.279858], [2.935088, 6.780548, 11.597221], [1.468262, 7.629376, 0.004883], [1.466569, 9.324099, 2.323245], [1.469088, 7.629853, 4.641722], [1.467591, 9.324021, 6.960233], [1.469088, 7.629853, 9.278744], [1.466569, 9.324099, 11.597221], [8.801031, -0.002033, 0.004883], [8.808558, 1.697141, 2.32185], [8.800755, 0.007347, 4.645235], [8.806272, 1.69846, 6.960233], [8.800755, 0.007347, 9.275231], [8.808558, 1.697141, 11.598616], [7.341279, 2.544275, 0.004883], [7.339394, 4.240752, 2.321437], [7.338008, 2.546163, 4.641199], [7.339096, 4.24058, 6.960233], [7.338008, 2.546163, 9.279267], [7.339394, 4.240752, 11.599029], [5.871144, 5.090623, 0.004883], [5.871144, 6.784891, 2.32185], [5.871144, 5.086846, 4.641199], [5.871144, 6.782252, 6.960233], [5.871144, 5.086846, 9.279267], [5.871144, 6.784891, 11.598616], [4.395853, 7.62796, 0.004883], [4.402448, 9.323429, 2.348433], [4.403838, 7.623031, 4.645235], [4.398438, 9.321114, 6.960233], [4.403838, 7.623031, 9.275231], [4.402448, 9.323429, 11.572033]]}}, {"cell": "close-packed stack, pure, with no fault", "k_mesh": [15, 15, 6], "energy_eV": -60104.81700104462, "stress_GPa": [[-0.0911, -0.0, 0.0], [-0.0, -0.0911, 0.0], [0.0, 0.0, -0.0926]], "total_site_moment_bohr_magnetons": 0.0, "start_made_by": "the ideal lattice", "start_angstrom": {"symbols": ["Ti", "Ti", "Ti", "Ti", "Ti", "Ti", "Ti", "Ti", "Ti", "Ti", "Ti", "Ti", "Ti", "Ti", "Ti", "Ti", "Ti", "Ti", "Ti", "Ti", "Ti", "Ti", "Ti", "Ti"], "cell": [[5.87, 0.0, 0.0], [2.935, 5.083569, 0.0], [0.0, 0.0, 13.911]], "positions": [[0.0, 0.0, 0.0], [7.3375, 4.236308, 2.3185], [1.4675, 2.541785, 0.0], [5.87, 1.694523, 2.3185], [2.935, 0.0, 0.0], [4.4025, 4.236308, 2.3185], [4.4025, 2.541785, 0.0], [2.935, 1.694523, 2.3185], [0.0, 0.0, 4.637], [7.3375, 4.236308, 6.9555], [1.4675, 2.541785, 4.637], [5.87, 1.694523, 6.9555], [2.935, 0.0, 4.637], [4.4025, 4.236308, 6.9555], [4.4025, 2.541785, 4.637], [2.935, 1.694523, 6.9555], [0.0, 0.0, 9.274], [7.3375, 4.236308, 11.5925], [1.4675, 2.541785, 9.274], [5.87, 1.694523, 11.5925], [2.935, 0.0, 9.274], [4.4025, 4.236308, 11.5925], [4.4025, 2.541785, 9.274], [2.935, 1.694523, 11.5925]]}, "relaxed_by_dft_angstrom": {"symbols": ["Ti", "Ti", "Ti", "Ti", "Ti", "Ti", "Ti", "Ti", "Ti", "Ti", "Ti", "Ti", "Ti", "Ti", "Ti", "Ti", "Ti", "Ti", "Ti", "Ti", "Ti", "Ti", "Ti", "Ti"], "cell": [[5.87, 0.0, 0.0], [2.935, 5.083569, 0.0], [0.0, 0.0, 13.911]], "positions": [[-0.0, 0.0, 0.0], [7.3375, 4.236308, 2.3185], [1.4675, 2.541785, 0.0], [5.87, 1.694523, 2.3185], [2.935, 0.0, 0.0], [4.4025, 4.236308, 2.3185], [4.4025, 2.541785, 0.0], [2.935, 1.694523, 2.3185], [-0.0, 0.0, 4.637], [7.3375, 4.236308, 6.9555], [1.4675, 2.541785, 4.637], [5.87, 1.694523, 6.9555], [2.935, 0.0, 4.637], [4.4025, 4.236308, 6.9555], [4.4025, 2.541785, 4.637], [2.935, 1.694523, 6.9555], [-0.0, 0.0, 9.274], [7.3375, 4.236308, 11.5925], [1.4675, 2.541785, 9.274], [5.87, 1.694523, 11.5925], [2.935, 0.0, 9.274], [4.4025, 4.236308, 11.5925], [4.4025, 2.541785, 9.274], [2.935, 1.694523, 11.5925]]}}, {"cell": "close-packed stack, pure, with a fault", "k_mesh": [15, 15, 6], "energy_eV": -60104.166062664975, "stress_GPa": [[0.0061, 0.0, -0.0003], [0.0, 0.0061, 0.0002], [-0.0003, 0.0002, -1.2946]], "total_site_moment_bohr_magnetons": 0.0, "start_made_by": "the ideal lattice", "start_angstrom": {"symbols": ["Ti", "Ti", "Ti", "Ti", "Ti", "Ti", "Ti", "Ti", "Ti", "Ti", "Ti", "Ti", "Ti", "Ti", "Ti", "Ti", "Ti", "Ti", "Ti", "Ti", "Ti", "Ti", "Ti", "Ti"], "cell": [[5.87, 0.0, 0.0], [2.935, 5.083569, 0.0], [-1.4675, 0.847262, 13.911]], "positions": [[0.0, 0.0, 0.0], [7.3375, 4.236308, 2.3185], [1.4675, 2.541785, 0.0], [5.87, 1.694523, 2.3185], [2.935, 0.0, 0.0], [4.4025, 4.236308, 2.3185], [4.4025, 2.541785, 0.0], [2.935, 1.694523, 2.3185], [2.935, 5.083569, 4.637], [1.4675, 4.236308, 6.9555], [1.4675, 2.541785, 4.637], [-0.0, 1.694523, 6.9555], [5.87, 5.083569, 4.637], [4.4025, 4.236308, 6.9555], [4.4025, 2.541785, 4.637], [2.935, 1.694523, 6.9555], [2.935, 5.083569, 9.274], [1.4675, 4.236308, 11.5925], [1.4675, 2.541785, 9.274], [-0.0, 1.694523, 11.5925], [5.87, 5.083569, 9.274], [4.4025, 4.236308, 11.5925], [4.4025, 2.541785, 9.274], [2.935, 1.694523, 11.5925]]}, "relaxed_by_dft_angstrom": {"symbols": ["Ti", "Ti", "Ti", "Ti", "Ti", "Ti", "Ti", "Ti", "Ti", "Ti", "Ti", "Ti", "Ti", "Ti", "Ti", "Ti", "Ti", "Ti", "Ti", "Ti", "Ti", "Ti", "Ti", "Ti"], "cell": [[5.87, 0.0, 0.0], [2.935, 5.083569, 0.0], [-1.4675, 0.847262, 13.911]], "positions": [[0.000113, -6.5e-05, 0.008602], [7.337815, 4.236126, 2.331054], [1.467613, 2.541719, 0.008602], [5.870315, 1.694342, 2.331054], [2.935113, -6.5e-05, 0.008602], [4.402815, 4.236126, 2.331054], [4.402613, 2.541719, 0.008602], [2.935315, 1.694342, 2.331054], [2.935317, 5.083386, 4.650367], [1.467183, 4.236491, 6.942133], [1.467817, 2.541601, 4.650367], [-0.000317, 1.694707, 6.942133], [5.870317, 5.083386, 4.650367], [4.402183, 4.236491, 6.942133], [4.402817, 2.541601, 4.650367], [2.934683, 1.694707, 6.942133], [2.934685, 5.083751, 9.261446], [1.467387, 4.236373, 11.583898], [1.467185, 2.541966, 9.261446], [-0.000113, 1.694589, 11.583898], [5.869685, 5.083751, 9.261446], [4.402387, 4.236373, 11.583898], [4.402185, 2.541966, 9.261446], [2.934887, 1.694589, 11.583898]]}}, {"cell": "close-packed stack, one Nb, with no fault", "k_mesh": [15, 15, 6], "energy_eV": -62163.71819276988, "stress_GPa": [[0.1154, -0.0, -0.0], [-0.0, 0.1154, -0.0], [-0.0, -0.0, -0.5305]], "total_site_moment_bohr_magnetons": 0.0, "start_made_by": "the ideal lattice", "start_angstrom": {"symbols": ["Nb", "Ti", "Ti", "Ti", "Ti", "Ti", "Ti", "Ti", "Ti", "Ti", "Ti", "Ti", "Ti", "Ti", "Ti", "Ti", "Ti", "Ti", "Ti", "Ti", "Ti", "Ti", "Ti", "Ti"], "cell": [[5.876, 0.0, 0.0], [2.938, 5.088765, 0.0], [0.0, 0.0, 13.923]], "positions": [[0.0, 0.0, 0.0], [7.345, 4.240638, 2.3205], [1.469, 2.544383, 0.0], [5.876, 1.696255, 2.3205], [2.938, 0.0, 0.0], [4.407, 4.240638, 2.3205], [4.407, 2.544383, 0.0], [2.938, 1.696255, 2.3205], [0.0, 0.0, 4.641], [7.345, 4.240638, 6.9615], [1.469, 2.544383, 4.641], [5.876, 1.696255, 6.9615], [2.938, 0.0, 4.641], [4.407, 4.240638, 6.9615], [4.407, 2.544383, 4.641], [2.938, 1.696255, 6.9615], [0.0, 0.0, 9.282], [7.345, 4.240638, 11.6025], [1.469, 2.544383, 9.282], [5.876, 1.696255, 11.6025], [2.938, 0.0, 9.282], [4.407, 4.240638, 11.6025], [4.407, 2.544383, 9.282], [2.938, 1.696255, 11.6025]]}, "relaxed_by_dft_angstrom": {"symbols": ["Nb", "Ti", "Ti", "Ti", "Ti", "Ti", "Ti", "Ti", "Ti", "Ti", "Ti", "Ti", "Ti", "Ti", "Ti", "Ti", "Ti", "Ti", "Ti", "Ti", "Ti", "Ti", "Ti", "Ti"], "cell": [[5.876, 0.0, 0.0], [2.938, 5.088765, 0.0], [0.0, 0.0, 13.923]], "positions": [[0.0, 0.0, -0.0], [7.345866, 4.241138, 2.344269], [1.461806, 2.548536, -0.0], [5.876, 1.695255, 2.344269], [2.938, -0.008307, -0.0], [4.406134, 4.241138, 2.344269], [4.414194, 2.548536, -0.0], [2.938, 1.696255, 2.323785], [0.0, 0.0, 4.652549], [7.342787, 4.23936, 6.9615], [1.47222, 2.542523, 4.646909], [5.876, 1.69881, 6.9615], [2.938, 0.003719, 4.646909], [4.409213, 4.23936, 6.9615], [4.40378, 2.542523, 4.646909], [2.938, 1.696255, 6.9615], [0.0, 0.0, 9.270451], [7.345866, 4.241138, 11.578731], [1.47222, 2.542523, 9.276091], [5.876, 1.695255, 11.578731], [2.938, 0.003719, 9.276091], [4.406134, 4.241138, 11.578731], [4.40378, 2.542523, 9.276091], [2.938, 1.696255, 11.599215]]}}, {"cell": "close-packed stack, one Nb in layer 1 from a fault", "k_mesh": [15, 15, 6], "energy_eV": -62163.2886476855, "stress_GPa": [[0.0741, 0.0003, -0.0009], [0.0003, 0.0744, 0.0005], [-0.0009, 0.0005, -1.2368]], "total_site_moment_bohr_magnetons": 0.0, "start_made_by": "the ideal lattice", "start_angstrom": {"symbols": ["Nb", "Ti", "Ti", "Ti", "Ti", "Ti", "Ti", "Ti", "Ti", "Ti", "Ti", "Ti", "Ti", "Ti", "Ti", "Ti", "Ti", "Ti", "Ti", "Ti", "Ti", "Ti", "Ti", "Ti"], "cell": [[5.876, 0.0, 0.0], [2.938, 5.088765, 0.0], [-1.469, 0.848128, 13.923]], "positions": [[0.0, 0.0, 0.0], [7.345, 4.240638, 2.3205], [1.469, 2.544383, 0.0], [5.876, 1.696255, 2.3205], [2.938, 0.0, 0.0], [4.407, 4.240638, 2.3205], [4.407, 2.544383, 0.0], [2.938, 1.696255, 2.3205], [2.938, 5.088765, 4.641], [1.469, 4.240638, 6.9615], [1.469, 2.544383, 4.641], [-0.0, 1.696255, 6.9615], [5.876, 5.088765, 4.641], [4.407, 4.240638, 6.9615], [4.407, 2.544383, 4.641], [2.938, 1.696255, 6.9615], [2.938, 5.088765, 9.282], [1.469, 4.240638, 11.6025], [1.469, 2.544383, 9.282], [-0.0, 1.696255, 11.6025], [5.876, 5.088765, 9.282], [4.407, 4.240638, 11.6025], [4.407, 2.544383, 9.282], [2.938, 1.696255, 11.6025]]}, "relaxed_by_dft_angstrom": {"symbols": ["Nb", "Ti", "Ti", "Ti", "Ti", "Ti", "Ti", "Ti", "Ti", "Ti", "Ti", "Ti", "Ti", "Ti", "Ti", "Ti", "Ti", "Ti", "Ti", "Ti", "Ti", "Ti", "Ti", "Ti"], "cell": [[5.876, 0.0, 0.0], [2.938, 5.088765, 0.0], [-1.469, 0.848128, 13.923]], "positions": [[-0.000208, 0.00012, -0.002931], [7.346097, 4.241243, 2.344638], [1.469469, 2.544112, 0.007859], [5.876024, 1.695002, 2.344638], [2.93785, 0.000629, 0.008789], [4.405675, 4.241403, 2.346878], [4.40638, 2.544198, 0.008789], [2.93798, 1.696267, 2.323564], [2.938261, 5.088615, 4.657363], [1.467908, 4.242356, 6.949008], [1.470901, 2.543285, 4.651872], [-0.002034, 1.696342, 6.949008], [5.875645, 5.090472, 4.653946], [4.408282, 4.239897, 6.959159], [4.405344, 2.543837, 4.653946], [2.940333, 1.694908, 6.944116], [2.939345, 5.087989, 9.27062], [1.469315, 4.224778, 11.580604], [1.469027, 2.544368, 9.259822], [0.013893, 1.703912, 11.580604], [5.874649, 5.087876, 9.271766], [4.406787, 4.240761, 11.614698], [4.407094, 2.545998, 9.271766], [2.923983, 1.704348, 11.579477]]}}, {"cell": "close-packed stack, one Nb in layer 2 from a fault", "k_mesh": [15, 15, 6], "energy_eV": -62163.14233227467, "stress_GPa": [[0.2711, -0.0014, 0.001], [-0.0014, 0.2695, -0.0006], [0.001, -0.0006, -1.6992]], "total_site_moment_bohr_magnetons": 0.0, "start_made_by": "the ideal lattice", "start_angstrom": {"symbols": ["Ti", "Nb", "Ti", "Ti", "Ti", "Ti", "Ti", "Ti", "Ti", "Ti", "Ti", "Ti", "Ti", "Ti", "Ti", "Ti", "Ti", "Ti", "Ti", "Ti", "Ti", "Ti", "Ti", "Ti"], "cell": [[5.876, 0.0, 0.0], [2.938, 5.088765, 0.0], [-1.469, 0.848128, 13.923]], "positions": [[0.0, 0.0, 0.0], [7.345, 4.240638, 2.3205], [1.469, 2.544383, 0.0], [5.876, 1.696255, 2.3205], [2.938, 0.0, 0.0], [4.407, 4.240638, 2.3205], [4.407, 2.544383, 0.0], [2.938, 1.696255, 2.3205], [2.938, 5.088765, 4.641], [1.469, 4.240638, 6.9615], [1.469, 2.544383, 4.641], [-0.0, 1.696255, 6.9615], [5.876, 5.088765, 4.641], [4.407, 4.240638, 6.9615], [4.407, 2.544383, 4.641], [2.938, 1.696255, 6.9615], [2.938, 5.088765, 9.282], [1.469, 4.240638, 11.6025], [1.469, 2.544383, 9.282], [-0.0, 1.696255, 11.6025], [5.876, 5.088765, 9.282], [4.407, 4.240638, 11.6025], [4.407, 2.544383, 9.282], [2.938, 1.696255, 11.6025]]}, "relaxed_by_dft_angstrom": {"symbols": ["Ti", "Nb", "Ti", "Ti", "Ti", "Ti", "Ti", "Ti", "Ti", "Ti", "Ti", "Ti", "Ti", "Ti", "Ti", "Ti", "Ti", "Ti", "Ti", "Ti", "Ti", "Ti", "Ti", "Ti"], "cell": [[5.876, 0.0, 0.0], [2.938, 5.088765, 0.0], [-1.469, 0.848128, 13.923]], "positions": [[0.015164, 0.008601, -0.019257], [7.345274, 4.240479, 2.328526], [1.469134, 2.52695, -0.019257], [5.888777, 1.688879, 2.329809], [2.923041, 0.008637, -0.018967], [4.406908, 4.255456, 2.330474], [4.406976, 2.544397, 0.014384], [2.925121, 1.688926, 2.330474], [2.937512, 5.088717, 4.676848], [1.468447, 4.240957, 6.959312], [1.468798, 2.54483, 4.676848], [-0.003704, 1.698394, 6.955561], [5.876354, 5.088561, 4.677275], [4.407719, 4.236776, 6.956134], [4.406854, 2.544467, 4.655277], [2.941704, 1.697563, 6.956134], [2.93997, 5.08797, 9.269226], [1.472677, 4.238515, 11.590687], [1.470674, 2.543074, 9.269226], [0.000826, 1.695778, 11.579526], [5.874192, 5.089809, 9.275965], [4.40311, 4.239478, 11.593728], [4.405413, 2.545299, 9.268337], [2.937059, 1.700204, 11.593728]]}}, {"cell": "close-packed stack, one Nb in layer 3 from a fault", "k_mesh": [15, 15, 6], "energy_eV": -62163.098144297, "stress_GPa": [[0.2726, 0.0004, -0.0004], [0.0004, 0.2731, 0.0002], [-0.0004, 0.0002, -1.7611]], "total_site_moment_bohr_magnetons": 0.0, "start_made_by": "the ideal lattice", "start_angstrom": {"symbols": ["Ti", "Ti", "Ti", "Ti", "Ti", "Ti", "Ti", "Ti", "Nb", "Ti", "Ti", "Ti", "Ti", "Ti", "Ti", "Ti", "Ti", "Ti", "Ti", "Ti", "Ti", "Ti", "Ti", "Ti"], "cell": [[5.876, 0.0, 0.0], [2.938, 5.088765, 0.0], [-1.469, 0.848128, 13.923]], "positions": [[0.0, 0.0, 0.0], [7.345, 4.240638, 2.3205], [1.469, 2.544383, 0.0], [5.876, 1.696255, 2.3205], [2.938, 0.0, 0.0], [4.407, 4.240638, 2.3205], [4.407, 2.544383, 0.0], [2.938, 1.696255, 2.3205], [2.938, 5.088765, 4.641], [1.469, 4.240638, 6.9615], [1.469, 2.544383, 4.641], [-0.0, 1.696255, 6.9615], [5.876, 5.088765, 4.641], [4.407, 4.240638, 6.9615], [4.407, 2.544383, 4.641], [2.938, 1.696255, 6.9615], [2.938, 5.088765, 9.282], [1.469, 4.240638, 11.6025], [1.469, 2.544383, 9.282], [-0.0, 1.696255, 11.6025], [5.876, 5.088765, 9.282], [4.407, 4.240638, 11.6025], [4.407, 2.544383, 9.282], [2.938, 1.696255, 11.6025]]}, "relaxed_by_dft_angstrom": {"symbols": ["Ti", "Ti", "Ti", "Ti", "Ti", "Ti", "Ti", "Ti", "Nb", "Ti", "Ti", "Ti", "Ti", "Ti", "Ti", "Ti", "Ti", "Ti", "Ti", "Ti", "Ti", "Ti", "Ti", "Ti"], "cell": [[5.876, 0.0, 0.0], [2.938, 5.088765, 0.0], [-1.469, 0.848128, 13.923]], "positions": [[0.000155, -8.9e-05, -0.002685], [7.344896, 4.241115, 2.310342], [1.468925, 2.544426, 0.001871], [5.875534, 1.696106, 2.310342], [2.937823, -7e-05, 0.000861], [4.407128, 4.240564, 2.309692], [4.406973, 2.544571, 0.000861], [2.938345, 1.696056, 2.328273], [2.937904, 5.08882, 4.652168], [1.4686, 4.240585, 6.974831], [1.461774, 2.548555, 4.652341], [-0.000154, 1.696628, 6.974831], [5.875885, 5.080531, 4.652396], [4.407456, 4.240374, 6.975827], [4.414073, 2.548599, 4.652396], [2.938179, 1.696152, 6.950208], [2.938743, 5.088336, 9.279602], [1.467032, 4.237451, 11.59514], [1.472591, 2.54231, 9.274732], [0.001776, 1.699553, 11.59514], [5.875344, 5.09235, 9.275441], [4.40906, 4.239449, 11.599904], [4.403568, 2.543158, 9.275441], [2.936389, 1.697186, 11.590043]]}}], "run_times": ["r²SCAN lattice constants in the DFT code (2 atoms): 86 s on 16 vCPUs (Intel Xeon).", "r²SCAN equation of state in the DFT code (2 atoms): 23 s on 16 vCPUs (Intel Xeon).", "vibrations with the learned potential PET-MAD (96 atoms): 45 s on 16 vCPUs (AMD EPYC).", "search for sites, and vibrations, with the learned potential PET-MAD (96 atoms): 98 s on 16 vCPUs (AMD EPYC).", "r²SCAN relaxation, 4 runs (24 to 96 atoms): 23 to 298 s each on 16 vCPUs (AMD EPYC).", "r²SCAN relaxation, 4 runs (24 atoms): 322 to 572 s each on 60 vCPUs (AMD EPYC).", "search for states of lower symmetry with the learned potential PET-MAD (24 atoms): 20 s on 16 vCPUs (Intel Xeon)."]}